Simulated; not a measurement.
{"property": "hyperfine couplings of a paramagnetic defect, as ESR and ENDOR would see them", "host": "4H-SiC", "formula": "SiC", "defect": "O on a site of C next to a vacancy of Si", "symbol": "O_C–v_Si", "charge": 0, "spin_S": "1", "lies_on": "the hexagonal site of C and the quasi-cubic site of Si", "method": "Every coupling is calculated by DFT, and not measured, in the plane-wave PAW program VASP 6.6.1 (a patched build), with the tensors as in Szász, Hornos, Marsman and Gali (Phys. Rev. B 88, 075202). Each is under its method's name: the screened hybrid HSE06; DD-PBE0, an unscreened hybrid with a share of 1/ε∞ = 0.151 of exact exchange (with ε∞ from r²SCAN in our DFT code); the meta-GGA r²SCAN; or the GGA PBEsol. With less exact exchange a trapped carrier tends to spread further. The cell has 160 sites, on r²SCAN's lattice from our DFT code, with the Γ point alone, a cutoff of 400 eV and the PAW files C, O and Si_GW. The starting structure and the spin came from an earlier search over sites, shapes and spins, in r²SCAN and HSE06 in our DFT code. HSE06 relaxed it at that spin, aiming at forces under 0.05 eV/Å. Each method was then made self-consistent at that one structure and spin, from HSE06's orbitals. To show the one k-point's error, which is probably smaller in the hybrids, PBEsol was also run on a 2×2×2 Monkhorst–Pack mesh. The contact term includes VASP's perturbative term for the core's polarisation at C and O, which VASP finds with a GGA's potential in every method. It leaves out the frozen core's polarisation at Si. The calculation is scalar-relativistic, with no spin–orbit coupling, and so has no g shift and no orbital term. It has no vibrations either. Nuclear spins, moments and abundances are from EasySpin's table, after Stone (IAEA INDC(NDS)-0658 and 0650).", "lab_check": "For nuclei other than transition-metal guests' own, the method passed its check against 73 measured couplings of 45 centres: HSE06's median error in a coupling's size was 7%, with 65 within 30%. DD-PBE0's was 7%, r²SCAN's 10% and PBEsol's 19%. HSE06's median error in 16 measured quadrupole couplings' sizes was 8%, and 58 of 71 centres had the point group of their source's model. Signs weren't checked, and many of the measured values were read from abstracts or from others' tables. Another 8 measured centres have no finished calculation.", "known_error": "In tests in HSE06 on a few centres, the largest coupling of the atom with the most spin changed by up to 7% in a cell twice as large (5 centres, in SiC, AlN, Si₃N₄ and HfO₂), by up to 3% with a higher cutoff and finer grids (9 centres), and by under 1% when relaxed further (10). In the first two of those tests, weaker couplings changed by up to 11% and 6%. All of those were at the Γ point. For five more centres in smaller cells of InGaZnO₄, In₂O₃ and ZnO, three of them at a mean-value point, the higher cutoff and finer grids changed none by over 4%. In narrower gaps the spin reaches further, and the errors are larger: for Se⁺ in Si, in PBEsol, 512 sites on a mesh changed the nearest Si's coupling by about 20%, and a weaker one by over a factor of two. Each PAW file was tested on a few small radicals or free ions, against all-electron X2C in PySCF in the same functional, with the coupling's operator by our own code. Each isotope below has VASP's error in a for the worst test with s-like spin, and for the worst with pure p or d spin, whose a comes from polarisation alone, where there was such a test. Those errors are percentages of the all-electron HSE06 value, and a positive one lies on the side away from zero. With p or d spin, much of r²SCAN's and PBEsol's difference from HSE06 in a is this error in the core's treatment, so b and the atoms' spins compare the functionals more fairly. The field gradients weren't tested in that way. Quadrupole couplings of B, Zn, Ga, Ge and In may be somewhat off. Searching 61 defects again, with three times the random moves, found a lower state at 7 of their 183 stable charges (4%).", "definitions": "Couplings are for H = S·A·I, with the state's whole spin S, and include the sign of the isotope's magnetic moment. The isotropic part a is the contact term. The axial part b is half of the dipolar principal value of largest size, so an axial tensor has a + 2b along its axis and a − b across it. At g = 2, 28.0 MHz splits a line by 1 mT. Vzz is the electric field gradient's principal value of largest size, and η is |Vxx − Vyy|/|Vzz|. In the methods other than HSE06, b and Vzz are from the principal values whose axes lie nearest to HSE06's. An atom's spin is the net spin, in electrons, of all the space that is nearer to it than to any other atom, so a vacancy's is shared among its neighbours. The parts by angular momentum are those within its PAW sphere, which misses much of a diffuse orbital and can take in some of a neighbour's. Places are in Å from the defect's middle. They and the axes are in the Cartesian frame of the primitive cell below. A small v is a vacancy.", "notes": ["Another state, with Sz = 0, was relaxed too, and in HSE06 lies 0.09 eV above this one. That one has opposed spins, and so is a mixture of spin states, whose own energies usually lie further apart."], "structure_in_HSE06": {"in_words": "One O lies 0.33 Å from a 4-fold site of C, with 3 Si at 1.83 Å. A 4-fold site of Si is empty, 2.22 Å from the O.", "atoms_as_element_x_y_z_spin": ["O -0.90 0.52 -0.37 0.00", "Si -0.66 0.38 -2.18 0.00", "Si -2.23 -0.52 0.36 0.00", "Si -0.66 2.18 0.36 0.00", "C 0.92 -0.53 2.38 0.43", "C 2.59 0.44 -0.29 0.58", "C 0.92 -2.46 -0.29 0.58"]}, "spin_on_all_atoms_by_element": {"HSE06": {"C": 1.88, "O": 0.0, "Si": 0.11}, "DD-PBE0": {"C": 1.86, "O": 0.0, "Si": 0.14}, "r²SCAN": {"C": 1.9, "O": 0.0, "Si": 0.1}, "PBEsol": {"C": 1.8, "O": 0.01, "Si": 0.19}, "PBEsol on the mesh": {"C": 1.82, "O": 0.01, "Si": 0.18}}, "isotopes": {"¹⁷O": {"I": "5/2", "γ/2π_MHz/T": -5.774, "Q_barn": -0.0256, "natural_abundance_percent": 0.038, "tests_on_radicals": {"with s-like spin": {"all_electron_a_in_HSE06_MHz": -275, "VASP's_error_percent": {"HSE06": 3, "r²SCAN": 15, "PBEsol": 6}}, "with pure p spin": {"all_electron_a_in_HSE06_MHz": -58.8, "VASP's_error_percent": {"HSE06": 5, "r²SCAN": 69, "PBEsol": 19}}, "VASP's_error_in_b_in_HSE06_percent": 2}}, "¹³C": {"I": "1/2", "γ/2π_MHz/T": 10.708, "natural_abundance_percent": 1.07, "tests_on_radicals": {"with s-like spin": {"all_electron_a_in_HSE06_MHz": 288, "VASP's_error_percent": {"HSE06": 1, "r²SCAN": 9, "PBEsol": 5}}, "with pure p spin": {"all_electron_a_in_HSE06_MHz": 83.2, "VASP's_error_percent": {"HSE06": 5, "r²SCAN": 40, "PBEsol": 19}}, "VASP's_error_in_b_in_HSE06_percent": 3}}, "²⁹Si": {"I": "1/2", "γ/2π_MHz/T": -8.465, "natural_abundance_percent": 4.6832, "tests_on_radicals": {"with s-like spin": {"all_electron_a_in_HSE06_MHz": -416, "VASP's_error_percent": {"HSE06": 1, "r²SCAN": -5, "PBEsol": 2}}, "with pure p spin": {"all_electron_a_in_HSE06_MHz": -145, "VASP's_error_percent": {"HSE06": 3, "r²SCAN": -15, "PBEsol": 8}}, "VASP's_error_in_b_in_HSE06_percent": -1}}}, "about_the_shells": "No symmetry was imposed on the runs. The approximate point group has those of the crystal's operations that keep the nearby atoms within 0.07 Å (0.2 Å in a flexible network, if its bonds match), and the main spins and their couplings within 15%, in HSE06 or on a mesh if one was run. Spins and tensors are averaged over it, since the supercell and its k-point often have less symmetry than the defect. Where they split like nuclei by more than that, the group found is too low. A shell is the nuclei of one element that lie about as far from the defect's middle and whose principal values match within about 5% of the largest, by symmetry or by chance. Its values are their mean, and its place, neighbours and axis are those of one of them. Only the defect's own atoms, those with the most spin and the most strongly coupled are given, and none that lies nearly as close to the defect's image in the next cell. The values are for one frozen structure, whose spin can be gathered on fewer atoms than ESR finds. A real centre that hops or tunnels between like distortions shows their average, and one on another of the host's sites may differ.", "approximate_point_group": "Cs", "shells": [{"nucleus": "¹⁷O", "count": 1, "role": "the defect's own", "place_Å": "-0.90 0.52 -0.37", "from_the_nearest_atom_with_the_most_spin_Å": 3.49, "neighbours": "3 Si at 1.83 Å", "spin_on_each_atom": {"HSE06": 0.002, "DD-PBE0": 0.003, "r²SCAN": 0.002, "PBEsol": 0.006, "PBEsol on the mesh": 0.005}, "spin_in_its_sphere_in_HSE06": {"p": 0.001}, "isotropic_a_MHz": {"HSE06": 1.25, "DD-PBE0": 0.83, "r²SCAN": 0.94, "PBEsol": -0.05, "PBEsol on the mesh": 0.86}, "core's_part_of_a_in_HSE06_MHz": 0.06, "axial_b_MHz": {"HSE06": 0.14, "DD-PBE0": 0.14, "r²SCAN": 0.15, "PBEsol": 0.14, "PBEsol on the mesh": 0.09}, "principal_values_in_HSE06_MHz": [1.54, 1.13, 1.09], "axis_of_b_in_HSE06": "0.39 -0.22 0.89", "quadrupole_coupling_eQVzz/h_MHz": {"HSE06": 6.93, "DD-PBE0": 6.85, "r²SCAN": 6.79, "PBEsol": 6.59, "PBEsol on the mesh": 6.53}, "η_in_HSE06": 0.05}, {"nucleus": "¹³C", "count": 2, "role": "the one with the most spin in HSE06", "place_Å": "2.59 0.44 -0.29", "neighbours": "3 Si at 1.82 to 1.84 Å", "spin_on_each_atom": {"HSE06": 0.575, "DD-PBE0": 0.553, "r²SCAN": 0.57, "PBEsol": 0.504, "PBEsol on the mesh": 0.505}, "spin_in_its_sphere_in_HSE06": {"s": 0.027, "p": 0.284}, "isotropic_a_MHz": {"HSE06": 62.8, "DD-PBE0": 57.4, "r²SCAN": 80.0, "PBEsol": 48.7, "PBEsol on the mesh": 49.7}, "core's_part_of_a_in_HSE06_MHz": -28.1, "axial_b_MHz": {"HSE06": 24.8, "DD-PBE0": 24.0, "r²SCAN": 25.4, "PBEsol": 21.4, "PBEsol on the mesh": 21.5}, "principal_values_in_HSE06_MHz": [112, 38.2, 37.7], "axis_of_b_in_HSE06": "0.80 0.49 -0.34"}, {"nucleus": "¹³C", "count": 1, "place_Å": "0.92 -0.53 2.38", "from_the_nearest_atom_with_the_most_spin_Å": 3.3, "neighbours": "3 Si at 1.82 to 1.83 Å", "spin_on_each_atom": {"HSE06": 0.429, "DD-PBE0": 0.427, "r²SCAN": 0.426, "PBEsol": 0.408, "PBEsol on the mesh": 0.423}, "spin_in_its_sphere_in_HSE06": {"s": 0.025, "p": 0.216}, "isotropic_a_MHz": {"HSE06": 66.2, "DD-PBE0": 61.8, "r²SCAN": 76.8, "PBEsol": 54.7, "PBEsol on the mesh": 57.7}, "core's_part_of_a_in_HSE06_MHz": -20.9, "axial_b_MHz": {"HSE06": 18.6, "DD-PBE0": 18.5, "r²SCAN": 19.1, "PBEsol": 17.2, "PBEsol on the mesh": 17.8}, "principal_values_in_HSE06_MHz": [103, 47.8, 47.2], "axis_of_b_in_HSE06": "-0.04 0.02 1.00"}, {"nucleus": "²⁹Si", "count": 2, "place_Å": "3.98 -0.53 0.38", "from_the_nearest_atom_with_the_most_spin_Å": 1.82, "neighbours": "4 C at 1.82 to 1.90 Å", "spin_on_each_atom": {"HSE06": 0.002, "DD-PBE0": 0.003, "r²SCAN": 0.0, "PBEsol": 0.007, "PBEsol on the mesh": 0.007}, "spin_in_its_sphere_in_HSE06": {"s": -0.003, "p": -0.007, "d": 0.008}, "isotropic_a_MHz": {"HSE06": 14.5, "DD-PBE0": 13.0, "r²SCAN": 14.1, "PBEsol": 10.8, "PBEsol on the mesh": 10.5}, "axial_b_MHz": {"HSE06": 0.14, "DD-PBE0": 0.1, "r²SCAN": 0.11, "PBEsol": 0.04, "PBEsol on the mesh": 0.05}, "principal_values_in_HSE06_MHz": [14.7, 14.4, 14.3], "axis_of_b_in_HSE06": "1.00 -0.02 -0.04"}, {"nucleus": "²⁹Si", "count": 2, "place_Å": "2.44 2.12 0.38", "from_the_nearest_atom_with_the_most_spin_Å": 1.82, "neighbours": "4 C at 1.82 to 1.90 Å", "spin_on_each_atom": {"HSE06": 0.008, "DD-PBE0": 0.009, "r²SCAN": 0.005, "PBEsol": 0.013, "PBEsol on the mesh": 0.012}, "spin_in_its_sphere_in_HSE06": {"s": -0.003, "p": -0.006, "d": 0.009}, "isotropic_a_MHz": {"HSE06": 12.4, "DD-PBE0": 10.9, "r²SCAN": 11.9, "PBEsol": 8.59, "PBEsol on the mesh": 8.52}, "axial_b_MHz": {"HSE06": -0.39, "DD-PBE0": -0.4, "r²SCAN": -0.37, "PBEsol": -0.37, "PBEsol on the mesh": -0.34}, "principal_values_in_HSE06_MHz": [13.1, 12.4, 11.6]}, {"nucleus": "²⁹Si", "count": 2, "place_Å": "2.45 0.37 -2.12", "from_the_nearest_atom_with_the_most_spin_Å": 1.84, "neighbours": "4 C at 1.84 to 1.90 Å", "spin_on_each_atom": {"HSE06": 0.016, "DD-PBE0": 0.017, "r²SCAN": 0.013, "PBEsol": 0.02, "PBEsol on the mesh": 0.019}, "spin_in_its_sphere_in_HSE06": {"s": -0.003, "p": -0.004, "d": 0.011}, "isotropic_a_MHz": {"HSE06": 12.0, "DD-PBE0": 10.7, "r²SCAN": 11.5, "PBEsol": 8.42, "PBEsol on the mesh": 7.9}, "axial_b_MHz": {"HSE06": -0.77, "DD-PBE0": -0.76, "r²SCAN": -0.79, "PBEsol": -0.71, "PBEsol on the mesh": -0.69}, "principal_values_in_HSE06_MHz": [13.1, 12.4, 10.4], "axis_of_b_in_HSE06": "0.54 0.33 0.78"}, {"nucleus": "¹³C", "count": 2, "place_Å": "-0.64 -4.96 -0.25", "from_the_nearest_atom_with_the_most_spin_Å": 2.95, "neighbours": "4 Si at 1.88 to 1.90 Å", "spin_on_each_atom": {"HSE06": 0.032, "DD-PBE0": 0.033, "r²SCAN": 0.034, "PBEsol": 0.037, "PBEsol on the mesh": 0.036}, "spin_in_its_sphere_in_HSE06": {"s": 0.003, "p": 0.018}, "isotropic_a_MHz": {"HSE06": 7.19, "DD-PBE0": 6.95, "r²SCAN": 8.27, "PBEsol": 6.69, "PBEsol on the mesh": 8.27}, "core's_part_of_a_in_HSE06_MHz": -1.72, "axial_b_MHz": {"HSE06": 1.79, "DD-PBE0": 1.83, "r²SCAN": 1.9, "PBEsol": 1.93, "PBEsol on the mesh": 1.81}, "principal_values_in_HSE06_MHz": [10.8, 5.42, 5.38], "axis_of_b_in_HSE06": "0.39 0.91 0.13"}, {"nucleus": "²⁹Si", "count": 1, "place_Å": "2.44 -1.41 2.88", "from_the_nearest_atom_with_the_most_spin_Å": 3.67, "neighbours": "4 C at 1.82 to 1.92 Å", "spin_on_each_atom": {"HSE06": 0.001, "DD-PBE0": 0.002, "r²SCAN": 0.0, "PBEsol": 0.006, "PBEsol on the mesh": 0.006}, "spin_in_its_sphere_in_HSE06": {"s": -0.002, "p": -0.005, "d": 0.005}, "isotropic_a_MHz": {"HSE06": 10.6, "DD-PBE0": 9.78, "r²SCAN": 10.4, "PBEsol": 8.37, "PBEsol on the mesh": 8.67}, "axial_b_MHz": {"HSE06": 0.07, "DD-PBE0": 0.05, "r²SCAN": 0.05, "PBEsol": 0.01, "PBEsol on the mesh": 0.01}, "principal_values_in_HSE06_MHz": [10.7, 10.6, 10.5]}], "zero_field_splitting": {"about": "It's for H = D(Sz² − S(S+1)/3) + E(Sx² − Sy²), and has only the electrons' magnetic dipole interaction, in one spin-polarised determinant. That leaves out spin–orbit coupling, which matters beside heavier atoms, or where two spins share one atom or a diatomic. It isn't corrected for spin contamination, which can change it by tens of per cent. A D or an E under about 150 MHz can be wholly the supercell's, and where E is near D/3, D's sign means little. Unless symmetry makes it zero, a small E beside a large D is rough, and is given only as a bound. It missed its check against 8 measured centres in diamond, SiC and h-BN: HSE06's median error in D's size was 42%, with 6 too large, and PBEsol's was 23%.", "D_MHz": {"HSE06": 1822, "DD-PBE0": 1724, "r²SCAN": 1911, "PBEsol": 1597}, "axis_in_HSE06": "0.79 -0.46 0.40"}, "agreement_between_methods": {"about": "Each is against HSE06. The overlap is 1 − Σ|s − s′|/Σ(|s| + |s′|) over all atoms, and is 1 where their spins are the same. The counts and the mean are over the shells above that have a principal value of 5 MHz or more in HSE06, and the mean is of the changes' sizes, in the principal value whose axis lies nearest to that of HSE06's largest.", "DD-PBE0": {"overlap_of_the_atoms'_spins": 0.98, "shells_with_the_same_sign_of_a": "7 of 7", "same_strongest_shell": true, "mean_change_in_the_largest_principal_value_percent": 7}, "r²SCAN": {"overlap_of_the_atoms'_spins": 0.98, "shells_with_the_same_sign_of_a": "7 of 7", "same_strongest_shell": true, "mean_change_in_the_largest_principal_value_percent": 7}, "PBEsol": {"overlap_of_the_atoms'_spins": 0.92, "shells_with_the_same_sign_of_a": "7 of 7", "same_strongest_shell": true, "mean_change_in_the_largest_principal_value_percent": 20}}, "host_crystal": {"space_group": "P6_3mc", "primitive_cell_Å": ["3.0779 0.0000 0.0000", "-1.5390 2.6655 0.0000", "0.0000 0.0000 10.0772"], "supercell_matrix": [[0, 4, 0], [2, -1, -1], [-5, -2, 0]], "nearest_image_Å": 12.3}, "run_times": ["a rough start in PBEsol or PBEsol+U, an HSE06 relaxation, and the couplings in HSE06 and then in the three other methods, and in PBEsol on a mesh, in VASP (159 atoms): 3,034 s on 16 vCPUs (Intel Xeon).", "a rough start in PBEsol or PBEsol+U and an HSE06 relaxation of the other state, in VASP (159 atoms): 1,306 s on 16 vCPUs (Intel Xeon)."]}